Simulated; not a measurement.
{"formula": "Ti7Sn4", "space_group": "R-3m", "property": "plasma frequency and Fermi velocity", "method": {"name": "r²SCAN", "program": "The DFT code and BoltzTraP2 26.3.1", "known_error": "In our tests on 28 metals, its plasma frequencies missed the measured ones by 13% in the median and were mostly too high, most of all in the magnets Fe and FeSn, at 1.7 and 2.6 times the measured."}, "notes": ["BoltzTraP2 interpolated the bands from 3446 irreducible k-points. The sums over the Fermi surface are at 300 K, without spin–orbit coupling. The plasma frequency is Drude's, unscreened. All electrons are taken to have one mean free path λ, which isn't calculated. Correlations that make electrons heavier are left out.", "These are the figures of the magnetic order that is given, and can change much with that order.", "The remaining notes are on the crystal's structure and ground state.", "r²SCAN can give a metal moments that are too large, or that the real one lacks, and can choose the wrong order."], "structure": {"cell": {"a": 5.735, "c": 22.25}, "sites": [["Ti", "3a", 0, 0, 0], ["Ti", "18h", 0.1625, 0.8375, 0.4402], ["Sn", "6c", 0, 0, 0.1226], ["Sn", "6c", 0, 0, 0.332]], "relaxed_in": "r²SCAN", "starting_structure": "a calculated one from the Open Quantum Materials Database"}, "values": {"plasma_frequency_eV": 1.58, "rms_fermi_velocity_1e5_m_per_s": 1.95, "resistivity_times_mean_free_path_1e-16_ohm_m2": 43.0, "lowest_plasma_frequency_eV": 0.71, "highest_plasma_frequency_eV": 1.88, "resistivity_times_mean_free_path_along_best_axis_1e-16_ohm_m2": 31.8, "resistivity_times_mean_free_path_along_worst_axis_1e-16_ohm_m2": 145}, "ground_state": {"method": "r²SCAN", "program": "dft", "energy_above_hull_meV_per_atom": 30, "magnetic_order": "antiferromagnetic"}, "notes_on_the_results": {"notes": ["The plasma frequency is 1.88 eV in the ab plane and 0.71 along c, with a root mean square of 1.58. On their own k-mesh, these sums have 0.49 states per eV and atom at the Fermi level.", "The resistivity times λ is 31.8 × 10⁻¹⁶ Ω m² in the ab plane and 145 along c, with a harmonic mean of 43.0."]}, "run_times": {"this_property": ["r²SCAN single point with band energies, 21 runs (22 atoms, 392 k-points, spin-polarised): from 52 s (bands at 32 k-points) to 3.2 min (bands at 320 k-points) on 16 vCPUs (AMD EPYC), summing to 48 min.", "BoltzTraP2, band interpolation and Boltzmann transport, 5 runs (22 atoms, 28 bands): from 4 s (32 irreducible k-points) to 16 s (1,128 irreducible k-points) on 4 vCPUs, summing to 36 s.", "BoltzTraP2, band interpolation and Boltzmann transport (22 atoms, 28 bands, 3,446 irreducible k-points): 66 s on 32 vCPUs (AMD EPYC).", "Together these used 13 vCPU-hours."]}}